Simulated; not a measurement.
{"formula": "Zr5B2Te", "space_group": "I4/mcm", "property": "orbital make-up of the electronic states", "method": {"name": "r²SCAN, with Löwdin's projections of the states", "program": "our DFT code", "known_error": "In our tests on 61 crystals, our DFT code and VASP agreed within 0.05 eV on a centre and 1 point on a share nine times in ten, but another choice of orbitals often changes a share by 10 to 60% of itself, and typically moves a centre by 0.1 eV, or by 0.3 for an early metal's d and 0.7 for a metal's p."}, "notes": ["Our DFT code projects the states on free atoms' orbitals, made orthogonal by Löwdin's method, and our own script averages over energy, so counts and shares are approximate.", "A shell's centre is the mean energy of the middle 80% of its filled states, over all its element's atoms, and its marks are the means around their 10% and 90% points. Its count includes its share of the bonds, so a formally empty shell has one too.", "Energies are from the Fermi level, and states are counted down to −17 eV. A shell may have gaps between its marks, so its centre is a mean and needn't be a level. Weight in a distant band can pull a mark far out, and the centre too.", "Densities of states are of both spins, and are converged to about 5%, except beside narrow peaks and in dips. Those at the Fermi level are averaged over about 0.1 eV, so beside a steep edge they take in its tail.", "The rest of the states lies in shells that aren't named, such as most elements' outer s, or in no orbital, as between the atoms. Most metals' empty p shells aren't projected on, so their neighbours' counts and shares take in part of that weight.", "These states are calculated without spin–orbit coupling, which would split Te 5p."], "caution": "The crystal's structure or ground state is in some doubt; see the notes after the results.", "values": {"filled_shells": {"Zr 4d": {"electrons_per_atom": 3.2, "centre_eV": -1.61, "lower_mark_eV": -5.5, "upper_mark_eV": -0.2}, "B 2p": {"electrons_per_atom": 2.5, "centre_eV": -2.31, "lower_mark_eV": -4.8, "upper_mark_eV": -0.9}, "Te 5s": {"electrons_per_atom": 1.5, "centre_eV": -13.01, "lower_mark_eV": -13.2, "upper_mark_eV": -11.5}, "Te 5p": {"electrons_per_atom": 4.1, "centre_eV": -4.98, "lower_mark_eV": -5.8, "upper_mark_eV": -3.2}}, "states_at_the_fermi_level_per_eV_per_atom": 0.77, "mean_states_per_eV_per_atom_in_ranges_from_the_fermi_level": {"−1.5 to 0 eV": 0.92, "−0.3 to 0 eV": 1.11, "0 to 0.3 eV": 0.64, "0 to 1.5 eV": 0.42}, "shares_at_the_fermi_level_percent": {"Zr 4d": 85, "B 2p": 5, "Te 5p": 1, "the rest": 9}, "states_at_the_fermi_level_per_eV_per_atom_of_its_element": {"Zr 4d": 1.05, "B 2p": 0.17, "Te 5s": 0.016, "Te 5p": 0.067}}, "structure": {"cell": {"a": 6.714, "c": 12.785}, "sites": [["Zr", "4c", 0, 0, 0], ["Zr", "16l", 0.1701, 0.6701, 0.1282], ["B", "8h", 0.3919, 0.8919, 0], ["Te", "4a", 0, 0, 0.25]], "relaxed_in": "r²SCAN", "starting_structure": "a calculated one from the Alexandria database"}, "ground_state": {"method": "r²SCAN", "program": "our DFT code", "energy_above_hull_meV_per_atom": 107, "magnetic_order": "ferromagnetic", "kind_of_order_is_decided_in_this_method": false}, "notes_on_the_results": {"notes": ["Within 1.5 eV of the Fermi level the density of states, per eV and atom and averaged over about 0.1 eV, is highest (1.52) at −0.65 eV. It stays above half of that from −0.83 to +0.03 eV. Within 1.5 eV of the Fermi level it is lowest (0.24) at +1.00 eV.", "The remaining notes are on the crystal's structure and ground state.", "The magnetic order is undecided, since the lowest states are too close to rank with confidence. DFT often gives a metal weak moments that the real one lacks, so this one's may not be real."]}, "run_times": {"this_property": ["Our DFT code, r²SCAN single point with density of states, 2 runs (16 atoms, 11×11×11 k-mesh for the density of states, spin-polarised): 2.0 min (6×6×6 k-mesh) and 3.0 min (9×9×9 k-mesh) on 16 vCPUs (Intel Xeon)."]}}